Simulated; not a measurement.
{"formula": "LaOF", "space_group": "P4/nmm", "property": "elastic stiffness", "method": {"name": "r²SCAN, from the stresses under strains of about 1% with the atoms relaxed, at 0 K", "program": "dft", "known_error": "In our tests of r²SCAN on semiconductors and insulators without moments, the bulk modulus was typically 6% from the measured one (167 crystals), and the shear modulus 4%, mostly too high (57)."}, "notes": ["The constants are the independent ones, in Voigt's notation, with x along a and y in the plane of a and b.", "The first three moduli are a polycrystal's, as Hill's means of Reuss's and Voigt's bounds, and they give the sound speeds and the Debye temperature. The hydrostatic bulk modulus is a single crystal's, in the limit of zero pressure. The minimum conductivity is Cahill's estimate of what vibrations alone would carry in the same solid fully disordered, at high temperature, and isn't the crystal's.", "An elastically stable crystal can still have unstable vibrations.", "The remaining notes are on the crystal's structure and ground state.", "The gap in r²SCAN is typically 20 to 30% too narrow, by our tests."], "values": {"bulk_modulus_GPa": 115, "shear_modulus_GPa": 51.9, "young_modulus_GPa": 135, "poisson_ratio": 0.3, "elastically_stable": true, "elastic_constants_GPa": {"C11": 187, "C12": 95.8, "C13": 68.6, "C33": 193, "C44": 40.6, "C66": 76.0}, "density_g_per_cm3": 5.97, "hydrostatic_bulk_modulus_GPa": 114, "bulk_modulus_bounds_GPa": [114, 115], "shear_modulus_bounds_GPa": [50.2, 53.6], "universal_anisotropy_index": 0.35, "bulk_over_shear_modulus": 2.21, "young_moduli_along_x_y_z_GPa": [131, 131, 160], "linear_compressibilities_along_x_y_z_per_TPa": [2.76, 2.76, 3.22], "longitudinal_sound_speed_km_per_s": 5.55, "transverse_sound_speed_km_per_s": 2.95, "mean_sound_speed_km_per_s": 3.3, "debye_temperature_K": 388, "minimum_lattice_thermal_conductivity_W_per_m_K": 1.0}, "measured": ["Measured on LaOF (phase not stated): density 6.02 g/cm³.", "Measured on LaOF (CaF2 type, Fm-3m): density 6 g/cm³ (X-ray density from lattice constants, X-ray diffraction)."], "structure": {"origin_choice": 2, "cell": {"a": 4.076, "c": 5.825}, "sites": [["La", "2c", 0.25, 0.25, 0.2156], ["O", "2a", 0.75, 0.25, 0], ["F", "2b", 0.75, 0.25, 0.5]], "relaxed_in": "r²SCAN", "starting_structure": "a calculated one from the Materials Project"}, "ground_state": {"method": "r²SCAN", "program": "dft", "energy_above_hull_meV_per_atom": 0, "magnetic_order": "none"}, "run_times": {"this_property": ["r²SCAN relaxation in a fixed cell for the elastic constants, 4 runs (6 atoms, 245 k-points): from 15 s (3 steps) to 39 s (6 steps) on 4 vCPUs (Intel Xeon), summing to 1.8 min."]}}